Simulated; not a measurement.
{"material": "amorphous Si₅₂Ge₃₃Sr₁₅ oxide", "family": "silicate glasses and oxynitrides", "design": {"base": "Si", "second": "Ge", "second_percent": 33, "third": "Sr", "third_percent": 15, "fourth": null, "fourth_percent": 0, "nitrogen": 0}, "nominal_atomic_percent": {"Ge": 11.58, "O": 64.91, "Si": 18.25, "Sr": 5.26}, "method": "One cell of this glass, which learned potentials quenched from the melt and DFT then relaxed. One cell's values scatter about the glass's. Springs kept the hot anions from pairing. So fast a quench leaves more disorder than a real glass has, and the composition may really crystallise or unmix. VASP then calculated the cells in r²SCAN+rVV10 at one k-point, without spin. A cell counts as relaxed if no force is over 0.15 eV/Å. A learned potential proposes how the ions follow a strain or a field, and directions in which it slides are pinned. That can leave one cell's modulus a fifth too high. The moduli are Voigt's averages, an upper bound. Neighbours are counted within 1.32 times the cation's usual distance to its three nearest anions, and their means are over the cations. The mean bond length averages each kind of bond's median. The formation energy is from the elements' crystals and molecules, whose runs had their own cutoff and k-meshes, with no correction. The electrons' responses are plain r²SCAN's. The spectrum is of independent electrons on a finer mesh, with the empty bands raised by HSE06's shift. Tauc's line is fitted where α is 30,000 to 200,000 per cm, and no gap is given where it ends well below the cells' lowest transitions. The index is at 633 nm, from ε∞ in a finite field, with that spectrum's dispersion.", "check_against_measurements": {"summary": "Against measurements on dense films and bulk glasses of oxides and oxynitrides, this method's mean error, and its root-mean-square error in a change, were: density 1% low and 5% (45 cases); Young's modulus 18% low and 21% (29 cases); index 1% high and 3% (34 cases); dielectric constant κ 3% low and 37% (76 cases); Tauc gap 13% low and 23% (31 cases, and 1 with no value). Over amorphous materials of all sorts, they were 1% high and 2% for 50 bond lengths, and 1% high and 13% for 53 coordination numbers. No formation energy or thermal conductivity was compared.", "properties": {"density": {"bar": "met", "least_change_taken_as_resolved": "12%"}, "Young's modulus": {"bar": "missed, with an error in a change of 21% (23% among films), against a bar of 11% and 64% for predicting no change", "least_change_taken_as_resolved": "26%"}, "refractive index": {"bar": "missed, with an error in a change of 4.1% among films, against a bar of 3.5% and 19% for predicting no change", "least_change_taken_as_resolved": "7%"}, "dielectric constant κ": {"bar": "missed, with an error in a change of 37% (45% among films), against a bar of 15% and 90% for predicting no change", "least_change_taken_as_resolved": "57%"}, "Tauc gap": {"bar": "missed, with an error in a change of 23%, against a bar of 9% and 39% for predicting no change", "least_change_taken_as_resolved": "26%"}, "mean bond length": {"bar": "missed, with an error in a change of 2.7% among films, against a bar of 2% and 22% for predicting no change", "least_change_taken_as_resolved": "4%"}, "mean coordination number": {"bar": "missed, with an error in a change of 13% (15% among films), against a bar of 10% and 69% for predicting no change", "least_change_taken_as_resolved": "17%"}}}, "atoms_in_the_cell": {"Ge": 11, "O": 63, "Si": 18, "Sr": 5}, "density_g_per_cm3": 3.182, "youngs_modulus_gpa": 63.059, "mean_coordination": 4.588, "mean_bond_length_angstrom": 1.91, "formation_energy_ev_per_atom": -2.619, "static_dielectric_constant": 6.347, "refractive_index": 1.581, "tauc_gap_ev": 5.227, "bulk_modulus_gpa": 36.018, "shear_modulus_gpa": 26.096, "electronic_dielectric_constant": 2.461, "hse06_gap_between_levels_at_gamma_ev": 4.729, "failures": [], "structure_from_the_learned_potential": {"cubic_cell_side_angstrom": 11.292, "positions_angstrom": {"Ge": [[8.867, 10.574, 3.393], [2.165, 8.779, 7.363], [6.814, 7.205, 5.927], [2.013, 6.888, 1.663], [10.543, 6.885, 0.014], [1.718, 7.419, 10.041], [8.449, 5.351, 10.777], [10.302, 4.417, 6.106], [8.018, 2.97, 7.595], [5.396, 6.268, 10.263], [8.279, 2.454, 0.473]], "O": [[4.287, 4.406, 2.577], [3.765, 6.966, 2.197], [9.681, 6.254, 9.807], [3.648, 1.284, 9.054], [2.535, 7.849, 0.207], [9.864, 1.801, 0.327], [7.013, 5.865, 7.053], [3.809, 0.712, 6.475], [5.573, 1.846, 3.78], [5.977, 9.217, 8.858], [7.751, 9.6, 4.166], [2.103, 2.904, 2.305], [0.077, 8.126, 10.049], [8.271, 10.33, 8.315], [5.723, 11.002, 2.132], [1.117, 7.446, 6.85], [10.142, 7.297, 3.6], [9.324, 0.918, 3.993], [1.668, 11.065, 9.921], [0.818, 0.792, 1.805], [2.782, 8.371, 8.922], [7.775, 6.635, 4.544], [9.298, 4.136, 7.547], [9.684, 0.415, 6.572], [2.935, 5.663, 6.657], [9.393, 5.73, 0.92], [9.892, 6.362, 6.135], [7.67, 8.41, 6.93], [4.219, 10.455, 10.495], [4.742, 10.591, 4.428], [1.447, 1.146, 7.682], [10.598, 2.691, 5.502], [4.919, 5.617, 8.695], [1.134, 8.115, 2.602], [2.849, 3.869, 4.659], [0.581, 4.748, 6.794], [8.214, 3.181, 2.033], [5.972, 10.547, 6.715], [8.002, 3.706, 10.5], [10.564, 0.086, 9.015], [4.608, 5.317, 0.188], [3.09, 3.114, 7.189], [5.064, 4.457, 6.143], [6.478, 3.532, 8.107], [5.333, 7.721, 5.363], [8.378, 10.898, 1.693], [3.408, 9.447, 6.388], [9.674, 4.735, 4.373], [0.807, 9.896, 7.595], [6.245, 6.112, 2.241], [10.486, 9.889, 3.084], [6.633, 9.903, 0.018], [5.0, 7.89, 10.767], [0.803, 6.129, 0.397], [8.424, 1.622, 8.619], [10.237, 8.297, 1.103], [8.007, 2.34, 5.912], [3.008, 1.276, 0.331], [1.567, 5.962, 8.992], [3.341, 0.634, 2.813], [7.122, 6.36, 10.286], [1.761, 5.395, 2.72], [6.961, 1.264, 0.23]], "Si": [[3.447, 4.244, 6.095], [9.366, 6.344, 4.599], [0.828, 11.221, 8.529], [2.756, 4.174, 3.063], [6.901, 11.158, 1.027], [9.412, 1.586, 5.461], [4.495, 10.606, 6.016], [5.421, 9.38, 10.36], [3.176, 0.376, 10.315], [4.79, 5.759, 1.77], [1.521, 5.92, 7.371], [2.295, 1.335, 1.819], [3.027, 1.574, 7.584], [10.837, 8.37, 2.631], [6.922, 9.661, 7.655], [4.881, 0.534, 3.317], [5.818, 4.905, 7.542], [9.22, 0.33, 8.118]], "Sr": [[9.964, 7.892, 7.97], [6.683, 3.914, 3.663], [10.718, 10.869, 0.401], [10.671, 2.935, 2.416], [5.82, 8.445, 3.14]]}}, "structure_relaxed_by_dft": {"cubic_cell_side_angstrom": 11.28, "positions_angstrom": {"Ge": [[8.901, 10.413, 3.448], [2.128, 8.782, 7.33], [7.049, 7.436, 5.715], [1.896, 6.648, 1.741], [10.253, 6.847, 0.436], [1.365, 7.079, 9.781], [7.796, 5.634, 0.34], [10.406, 4.423, 5.819], [8.154, 3.104, 7.575], [5.321, 6.395, 10.06], [8.104, 2.594, 0.801]], "O": [[4.456, 4.334, 2.371], [3.788, 6.827, 1.935], [9.45, 5.542, 10.704], [3.694, 1.327, 9.03], [2.227, 6.741, 11.229], [9.664, 2.028, 0.323], [7.198, 6.057, 6.907], [3.761, 0.684, 6.468], [5.454, 1.705, 3.738], [6.036, 9.139, 8.843], [7.791, 9.358, 4.158], [2.281, 2.836, 2.324], [10.973, 7.556, 10.073], [8.174, 10.538, 8.426], [5.689, 10.786, 2.207], [1.314, 7.51, 6.451], [10.403, 7.518, 3.669], [9.027, 0.795, 4.044], [1.69, 11.107, 9.868], [0.786, 0.925, 1.679], [2.415, 8.253, 8.974], [7.945, 6.65, 4.386], [9.53, 4.177, 7.408], [9.626, 0.54, 6.59], [3.075, 5.663, 6.509], [8.679, 6.798, 1.374], [9.961, 6.33, 6.067], [7.789, 8.532, 6.923], [4.215, 10.457, 10.393], [4.664, 10.47, 4.496], [1.45, 1.314, 7.704], [10.502, 2.683, 5.254], [4.971, 5.888, 8.421], [1.422, 8.174, 2.568], [3.296, 3.709, 4.621], [0.804, 4.735, 6.147], [8.359, 3.213, 2.412], [6.022, 10.605, 6.736], [7.295, 3.963, 0.018], [10.59, 0.162, 8.99], [4.55, 5.23, 11.109], [3.261, 3.156, 7.199], [5.285, 4.463, 6.133], [6.753, 3.884, 8.213], [5.487, 7.675, 5.152], [8.358, 10.734, 1.749], [3.632, 9.362, 6.712], [9.933, 4.892, 4.11], [0.921, 10.044, 7.464], [6.306, 6.03, 1.603], [10.635, 10.033, 3.197], [6.611, 9.918, 0.005], [4.837, 7.947, 10.729], [0.196, 5.939, 1.347], [8.531, 1.811, 8.661], [10.557, 8.548, 1.129], [7.964, 2.469, 5.905], [3.078, 1.263, 0.325], [1.183, 5.831, 8.512], [3.259, 0.42, 2.764], [7.074, 6.449, 10.146], [1.983, 5.287, 2.946], [6.874, 1.295, 0.561]], "Si": [[3.663, 4.235, 6.084], [9.56, 6.456, 4.483], [0.856, 0.019, 8.472], [3.003, 4.055, 3.076], [6.878, 11.081, 1.131], [9.307, 1.601, 5.388], [4.518, 10.572, 6.093], [5.416, 9.395, 10.311], [3.194, 0.409, 10.265], [4.755, 5.627, 1.399], [1.539, 5.953, 6.918], [2.315, 1.283, 1.782], [3.055, 1.621, 7.571], [11.115, 8.555, 2.664], [6.983, 9.723, 7.681], [4.784, 0.354, 3.332], [6.011, 5.12, 7.447], [9.219, 0.442, 8.148]], "Sr": [[9.21, 6.544, 8.455], [6.586, 3.709, 3.84], [10.544, 11.075, 0.378], [10.851, 3.345, 2.181], [5.898, 8.288, 2.899]]}}, "run_times": ["melt and quench on the learned potential PET-MAD-S 1.6 (with VASP's single points, to correct its pressure), 6 runs (97 to 100 atoms): 6,847 to 11,941 s each on 4 vCPUs (AMD EPYC).", "r²SCAN+rVV10 relaxation in VASP, 6 runs (97 to 100 atoms): 869 to 5,633 s each on 16 vCPUs (AMD EPYC, Intel Xeon).", "r²SCAN response to a field in VASP, 4 runs (97 to 100 atoms): 1,258 to 2,878 s each on 16 vCPUs (AMD EPYC, Intel Xeon).", "r²SCAN response to a field in VASP (again, by damped steps, as the Born charges had missed their sum rule), 3 runs (99 to 100 atoms): 3,590 to 4,138 s each on 16 vCPUs (AMD EPYC).", "r²SCAN+rVV10 force constants in VASP, 4 runs (97 to 100 atoms): 1,132 to 1,821 s each on 16 vCPUs (AMD EPYC).", "r²SCAN+rVV10 elastic constants in VASP, 6 runs (97 to 100 atoms): 1,649 to 2,360 s each on 16 vCPUs (AMD EPYC, Intel Xeon).", "HSE06 levels in VASP, 4 runs (97 to 100 atoms): 199 to 600 s each on 16 vCPUs (AMD EPYC, Intel Xeon).", "r²SCAN optical spectrum in VASP, 4 runs (97 to 100 atoms): 732 to 2,353 s each on 16 vCPUs (AMD EPYC)."]}